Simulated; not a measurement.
{"material": "amorphous SiO₂/largely crystalline HfO₂ with an oxide layer of 75% Ag and 25% Be", "family": "dipole layers between amorphous silica and largely crystalline hafnia", "design": {"dopant": "Be", "codopant": "Ag", "share": 75}, "added_cations_1e14_per_cm2": {"Ag": 5.44, "Be": 1.81}, "method": "Learned potentials made this structure. NEP89 quenched the two films, and PET-MAD relaxed them, and then, with every mass set to 25 u, melted the middle of the stack at 5000 K, held it at 3200 K for 4.5 ps, cooled it to 1400 K in 9 ps and then to 100 K, and relaxed it. r²SCAN at 500 eV (PAW, Γ point, dipole correction) then relaxed it for up to 12 steps, towards 0.12 eV/Å. Atoms tagged 0 stayed where the potentials put them, and those tagged 2 moved as one body. The undoped stacks' and crystalline oxides' values were calculated beforehand in the DFT code, with the same PAW files. A threshold shift is the vacuum step of a blank, which is the same stack with a layer of HfO₂, less this stack's.", "check_against_measurements": "This method missed its check: for six elements, differences between mean shifts were 0.32 V off, where 0.25 was allowed and predicting no change gives 0.44. That supports a large change's direction, and not its size. The other quantities are unchecked. No measured shift was compared for Ag. No measured shift was compared for Be.", "limits": "There is no silicon channel, gate metal or fixed charge, and the layer was put at the interface by hand. The potentials have no explicit long-range electrostatics. PET-MAD's energies favour large dipoles more than r²SCAN's do, so it probably exaggerates differences between layers. The slab's free faces can set its gap. The melt's height is fixed by an assumed volume for each oxide, which the added thickness mostly repeats.", "note": "This is one small glass. Its step scatters from glass to glass by 0.6 to 1.2 V, depending on the layer, so only the mean of many is a prediction. A state's shares are as the DFT code divides it among the atoms, and another division would give other shares.", "zero_of_the_shifts": "The blank only adds HfO₂ to HfO₂, which should shift nothing, yet its vacuum step lies 0.26 ± 0.05 V from that of the stack with no layer, for an unknown cause. So the zero of these shifts is unsure by about that much, and those from the blank were mostly more negative than the measured ones.", "threshold_shift_of_all_cells_V": {"mean": -0.872, "standard_error": 0.078, "cells": 122, "mean_from_the_stack_with_no_layer": -0.612}, "r2SCAN": {"vacuum_step_hafnia_less_silica_eV": -2.366, "slab_gap_eV": 1.796, "highest_filled_state_shares": {"O": 0.38, "Si": 0.02, "Hf": 0.01, "Be": 0.0, "Ag": 0.58}, "lowest_empty_state_shares": {"O": 0.43, "Si": 0.02, "Hf": 0.11, "Be": 0.01, "Ag": 0.44}, "threshold_shift_V": 0.774, "largest_force_left_eV_per_angstrom": 0.116, "dopants": {"Ag": {"effective_coordination_number": 3.63, "oxygen_bond_angstrom": 2.332, "share_of_its_oxygens_on_Si": 0.24, "share_of_its_oxygens_on_Hf": 0.86}, "Be": {"effective_coordination_number": 3.44, "oxygen_bond_angstrom": 1.591, "share_of_its_oxygens_on_Si": 0.43, "share_of_its_oxygens_on_Hf": 0.86}}, "Si_O_Si_bridges": 44, "oxygens_on_one_Si": 8, "O_O_bonds": 0}, "structure_from_the_learned_potentials": {"cell_angstrom": [10.5, 10.5, 28.0], "elements": "O O O Si O Si O Si O O O Si Si O Si O Si O O Si O O O Si Si O O O Si Si O Si O Si O Si O Si O Si O O Si O Si O O O O Si O O O O O O O O O O Si O Si O Si O O O O O Si O O O O O Hf O Hf Hf Hf Hf O O O O Hf O O Hf O O Hf O O Hf O O Hf O O O Hf O O O O Hf O Hf Hf O O O Hf O Hf O Hf O Hf O O Hf O O O O O O O O O O Hf Hf O Hf O Hf O O Hf O O Be Ag Be O O O O Ag Ag Ag Ag Ag", "tags": "0001011001011100000101101101110001101010100110110100101011000011010100011111211122112121222222122211211121212212221112121112222121121121221221121111111111111", "positions_angstrom": [[5.747, 2.725, 7.521], [1.735, 3.892, 5.552], [0.318, 4.396, 7.699], [6.257, 3.087, 8.973], [6.294, 5.914, 7.381], [4.772, 3.92, 11.38], [0.669, 2.494, 11.683], [0.259, 4.372, 6.071], [9.318, 0.576, 5.291], [8.016, 5.717, 12.378], [5.131, 6.697, 5.285], [9.836, 1.529, 11.438], [1.156, 4.825, 9.018], [0.81, 7.844, 16.691], [8.843, 1.992, 5.951], [10.344, 5.91, 5.668], [7.461, 5.685, 8.483], [9.013, 8.357, 5.93], [1.593, 8.544, 7.655], [5.655, 9.134, 11.565], [6.5, 4.325, 5.33], [5.326, 8.988, 9.987], [10.042, 0.292, 12.44], [5.953, 2.95, 5.932], [1.499, 7.834, 9.107], [4.466, 9.186, 12.7], [3.918, 0.04, 8.517], [1.827, 6.247, 8.772], [0.032, 1.553, 15.81], [4.11, 8.936, 8.91], [9.634, 3.344, 5.461], [9.035, 6.769, 6.132], [1.346, 0.962, 8.323], [1.665, 3.605, 11.019], [5.606, 2.609, 12.081], [6.416, 5.857, 5.752], [0.169, 8.091, 9.884], [2.049, 9.017, 6.172], [6.682, 1.776, 9.807], [10.226, 0.905, 8.354], [7.116, 6.348, 9.915], [4.352, 7.884, 7.624], [3.193, 3.701, 6.28], [2.09, 3.522, 9.446], [6.807, 6.278, 11.524], [0.735, 9.336, 5.315], [2.872, 8.406, 9.812], [5.444, 5.33, 11.808], [9.304, 1.963, 7.52], [6.813, 1.593, 11.408], [8.743, 6.346, 7.705], [9.842, 10.011, 7.627], [0.633, 4.872, 10.64], [4.4, 3.028, 5.367], [6.534, 7.833, 11.961], [3.531, 5.275, 6.761], [5.021, 3.765, 9.792], [3.158, 3.739, 11.79], [7.236, 1.981, 5.616], [2.794, 10.474, 6.28], [9.833, 9.723, 6.027], [7.792, 6.409, 5.177], [0.232, 10.257, 13.775], [8.322, 2.076, 11.808], [3.943, 6.858, 6.388], [9.8, 1.063, 9.904], [7.516, 4.09, 8.8], [9.123, 1.487, 15.092], [2.828, 7.73, 5.574], [3.059, 2.506, 7.403], [2.815, 0.906, 7.632], [6.48, 0.056, 11.784], [5.579, 7.325, 14.792], [5.203, 0.463, 18.414], [8.323, 5.263, 15.018], [7.717, 8.201, 16.438], [0.502, 5.63, 22.392], [3.536, 3.066, 16.945], [3.815, 6.575, 15.913], [0.57, 1.655, 18.671], [2.253, 8.294, 21.288], [7.501, 5.631, 22.392], [3.434, 10.33, 14.617], [0.413, 5.28, 18.064], [7.502, 6.883, 20.809], [7.886, 10.072, 18.149], [9.251, 8.294, 21.291], [4.272, 8.549, 16.733], [7.499, 4.159, 21.005], [5.748, 3.043, 21.294], [0.5, 9.409, 21.005], [9.25, 4.483, 22.82], [7.502, 0.378, 22.398], [7.499, 1.632, 20.817], [2.967, 7.757, 14.431], [0.501, 0.377, 22.399], [5.756, 9.731, 22.82], [2.251, 4.481, 22.822], [6.982, 6.307, 15.869], [9.215, 2.391, 19.057], [7.504, 9.412, 21.001], [5.679, 8.348, 19.176], [7.56, 8.007, 18.453], [10.365, 0.487, 17.107], [5.746, 1.675, 22.771], [3.135, 5.956, 17.761], [2.249, 6.923, 22.76], [0.704, 7.156, 18.556], [5.751, 6.926, 22.762], [4.0, 5.63, 22.39], [7.18, 1.369, 18.702], [3.998, 4.157, 21.002], [9.249, 9.729, 22.823], [9.252, 1.673, 22.771], [8.253, 10.351, 16.053], [9.441, 7.982, 19.124], [3.975, 9.322, 18.569], [2.248, 1.671, 22.773], [0.931, 7.483, 14.736], [5.748, 4.485, 22.817], [3.924, 2.074, 18.574], [2.032, 5.588, 15.451], [1.018, 0.961, 14.64], [2.249, 3.04, 21.297], [0.501, 6.882, 20.807], [4.001, 6.883, 20.807], [2.253, 9.728, 22.818], [6.662, 10.326, 14.917], [9.253, 6.924, 22.764], [2.528, 0.485, 18.479], [2.301, 8.287, 19.179], [0.501, 1.63, 20.815], [2.068, 3.013, 19.112], [5.744, 2.894, 19.166], [9.249, 3.042, 21.296], [1.998, 4.422, 17.114], [3.998, 1.631, 20.815], [5.754, 8.294, 21.288], [0.63, 2.776, 16.713], [4.003, 0.378, 22.398], [4.005, 9.41, 21.004], [5.248, 5.193, 15.984], [5.096, 9.236, 14.814], [0.501, 4.157, 21.005], [7.347, 1.696, 16.824], [2.938, 9.17, 13.534], [4.218, 1.574, 13.615], [8.872, 5.673, 13.639], [10.254, 6.381, 13.662], [9.823, 9.348, 14.784], [1.362, 9.155, 13.347], [7.196, 6.093, 17.877], [6.159, 3.293, 16.192], [5.104, 5.534, 18.958], [2.02, 9.891, 16.382], [10.335, 7.154, 11.667], [8.759, 4.295, 17.579]]}, "structure_after_r2SCAN": {"cell_angstrom": [10.5, 10.5, 28.0], "elements": "O O O Si O Si O Si O O O Si Si O Si O Si O O Si O O O Si Si O O O Si Si O Si O Si O Si O Si O Si O O Si O Si O O O O Si O O O O O O O O O O Si O Si O Si O O O O O Si O O O O O Hf O Hf Hf Hf Hf O O O O Hf O O Hf O O Hf O O Hf O O Hf O O O Hf O O O O Hf O Hf Hf O O O Hf O Hf O Hf O Hf O O Hf O O O O O O O O O O Hf Hf O Hf O Hf O O Hf O O Be Ag Be O O O O Ag Ag Ag Ag Ag", "tags": "0001011001011100000101101101110001101010100110110100101011000011010100011111211122112121222222122211211121212212221112121112222121121121221221121111111111111", "positions_angstrom": [[5.747, 2.725, 7.521], [1.735, 3.892, 5.552], [0.318, 4.396, 7.699], [6.268, 3.082, 8.972], [6.294, 5.914, 7.381], [4.802, 3.909, 11.392], [0.714, 2.465, 11.666], [0.259, 4.372, 6.071], [9.318, 0.576, 5.291], [8.04, 5.687, 12.403], [5.131, 6.697, 5.285], [9.884, 1.499, 11.423], [1.15, 4.828, 9.024], [1.026, 7.606, 16.452], [8.843, 1.992, 5.951], [10.344, 5.91, 5.668], [7.461, 5.685, 8.483], [9.013, 8.357, 5.93], [1.593, 8.544, 7.655], [5.753, 9.125, 11.461], [6.5, 4.325, 5.33], [5.401, 8.978, 9.901], [10.158, 0.184, 12.302], [5.953, 2.95, 5.932], [1.509, 7.868, 9.12], [4.549, 9.122, 12.566], [3.918, 0.04, 8.517], [1.785, 6.27, 8.807], [0.239, 1.368, 15.6], [4.128, 8.938, 8.89], [9.634, 3.344, 5.461], [9.035, 6.769, 6.132], [1.346, 0.962, 8.323], [1.692, 3.6, 11.012], [5.663, 2.607, 12.092], [6.416, 5.857, 5.752], [0.191, 8.21, 9.885], [2.049, 9.017, 6.172], [6.731, 1.786, 9.808], [10.226, 0.905, 8.354], [7.146, 6.331, 9.924], [4.352, 7.884, 7.624], [3.193, 3.701, 6.28], [2.128, 3.554, 9.44], [6.849, 6.263, 11.53], [0.735, 9.336, 5.315], [2.907, 8.403, 9.809], [5.477, 5.327, 11.817], [9.304, 1.963, 7.52], [6.863, 1.596, 11.405], [8.743, 6.346, 7.705], [9.842, 10.011, 7.627], [0.618, 4.835, 10.642], [4.4, 3.028, 5.367], [6.634, 7.842, 11.915], [3.531, 5.275, 6.761], [5.038, 3.747, 9.806], [3.183, 3.756, 11.786], [7.236, 1.981, 5.616], [2.794, 10.474, 6.28], [9.833, 9.723, 6.027], [7.792, 6.409, 5.177], [0.43, 10.116, 13.573], [8.377, 2.031, 11.849], [3.943, 6.858, 6.388], [9.787, 1.088, 9.885], [7.516, 4.09, 8.8], [9.331, 1.28, 14.881], [2.828, 7.73, 5.574], [3.059, 2.506, 7.403], [2.815, 0.906, 7.632], [6.536, 0.048, 11.74], [5.79, 7.109, 14.581], [5.434, 0.242, 18.142], [8.582, 4.979, 14.906], [7.969, 7.96, 16.202], [0.759, 5.399, 22.151], [3.744, 2.769, 16.65], [4.035, 6.348, 15.64], [0.835, 1.446, 18.442], [2.51, 8.064, 21.046], [7.758, 5.4, 22.151], [3.664, 10.169, 14.588], [0.679, 5.048, 17.834], [7.759, 6.652, 20.567], [8.104, 9.852, 17.905], [9.508, 8.063, 21.049], [4.514, 8.284, 16.535], [7.756, 3.928, 20.763], [6.005, 2.812, 21.053], [0.757, 9.179, 20.763], [9.506, 4.252, 22.578], [7.759, 0.148, 22.157], [7.756, 1.402, 20.575], [3.167, 7.609, 14.244], [0.758, 0.147, 22.157], [6.012, 9.501, 22.578], [2.508, 4.25, 22.581], [7.192, 6.069, 15.64], [9.469, 2.179, 18.837], [7.761, 9.181, 20.76], [5.935, 8.143, 18.946], [7.809, 7.779, 18.208], [10.592, 0.292, 16.891], [6.003, 1.444, 22.529], [3.375, 5.715, 17.496], [2.506, 6.692, 22.519], [0.958, 6.918, 18.316], [6.008, 6.695, 22.521], [4.257, 5.4, 22.149], [7.429, 1.16, 18.459], [4.254, 3.927, 20.761], [9.506, 9.499, 22.581], [9.509, 1.442, 22.529], [8.478, 10.125, 15.833], [9.692, 7.754, 18.879], [4.229, 9.093, 18.337], [2.505, 1.44, 22.532], [1.121, 7.341, 14.484], [6.005, 4.254, 22.575], [4.171, 1.846, 18.315], [2.284, 5.335, 15.186], [1.23, 0.808, 14.429], [2.506, 2.81, 21.056], [0.758, 6.652, 20.566], [4.258, 6.652, 20.566], [2.51, 9.498, 22.576], [6.854, 10.123, 14.765], [9.51, 6.693, 22.523], [2.75, 0.265, 18.309], [2.555, 8.047, 18.94], [0.758, 1.4, 20.574], [2.334, 2.806, 18.874], [5.981, 2.67, 18.92], [9.506, 2.812, 21.055], [2.234, 4.196, 16.838], [4.255, 1.401, 20.574], [6.011, 8.064, 21.047], [0.846, 2.585, 16.497], [4.26, 0.147, 22.156], [4.262, 9.18, 20.762], [5.463, 4.935, 15.699], [5.3, 9.022, 14.621], [0.758, 3.927, 20.764], [7.579, 1.517, 16.6], [3.13, 9.076, 13.409], [4.496, 1.631, 13.965], [9.058, 5.471, 13.52], [10.439, 6.163, 13.51], [10.048, 9.16, 14.576], [1.581, 9.051, 13.14], [7.377, 5.877, 17.642], [6.346, 3.022, 15.826], [5.32, 5.316, 18.705], [2.218, 9.69, 16.239], [10.358, 7.154, 11.602], [9.015, 4.054, 17.245]]}, "run_times": ["melt and quench of 2 cells with the learned potential PET-MAD, 64 runs (157 atoms): 2,013 to 5,368 s each on 4 vCPUs (AMD EPYC, Intel Xeon).", "r²SCAN relaxation, 124 runs (157 atoms): 107 to 749 s each on 16 vCPUs (AMD EPYC, Intel Xeon).", "HSE06 single point, 4 runs (157 atoms): 592 to 692 s each on 16 vCPUs (AMD EPYC)."]}